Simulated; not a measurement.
{"step": "Si3H8* → SiH3SiHSiH3* + H*", "covered_by": "Br*, 8 in the cell, or 6.4 a nm²", "face": "tetragonal WSi₂(112)", "about": "Part of a network of reactions for the thermal atomic layer deposition of WSi2 on itself. The slab was cut from the crystal at rev-vdW-DF2's lattice (a = 3.226, c = 7.858 Å), and is 8.4 Å thick, with its lowest 57% of atoms held and Si outermost. In rev-vdW-DF2 it had the lowest surface energy of 19 endings of 9 low-index faces that aren't polar, each in its smallest cell, at chemical potentials midway between those of the film's equilibria with its two neighbouring solids. In rev-vdW-DF2's tests of this slab with Cl, CO and an adatom, a finer k-mesh than the energies' moved an energy of adsorption by up to 0.005 eV (0.3%), a wider cell (where the site was the same) by 0.04 eV (2.4%), and more held layers by 0.09 eV (5.5%), where the percentages are of those energies' mean size. Its outer atoms shift off their symmetric places, in patterns that lie within 0.02 eV a cell of one another. The film is taken to be this form of the crystal, though it may grow in another, or be amorphous.", "method": "Plane-wave PAW DFT in our DFT code. rev-vdW-DF2 made the structures and vibrations, from starts that learned potentials proposed, and r²SCAN+rVV10, optB88-vdW and RPBE are single points on those structures. optB88-vdW is close kin to rev-vdW-DF2, so their agreement shows little. RPBE has no dispersion, so it binds large fragments too weakly, to the slab and to each other. A star marks what is adsorbed. Energies are electronic, with no zero-point energy unless they say so. PET-MAD ran with D3 dispersion. The slab is W24Si60, with its lowest 48 atoms held, in a cell of 1.24 nm² by 27.5 Å, with a dipole correction. Its k-mesh is 2×2 shifted for structures and 3×3 for energies, which are extrapolated from a Gaussian smearing of 0.2 eV. Each energy had a search for lower electronic states. rev-vdW-DF2's also tested for a magnet, and the other methods have spin only where it found one. In a bond or a structure the slab's atoms are marked (s) and the layer's (l), and z is from the slab's highest atom under the layer alone. Atoms count as bonded within 1.22 times the sum of their covalent radii plus 0.1 Å, and hollows of different stacking aren't told apart. Wavenumbers are with the slab held still, so by the reduced mass the stretch of a bond to one of its atoms is too low, by up to about half where that atom is much the lighter. The layer is held still too, so the stretch of a heavy atom's bond to one of its light atoms can be several times too low. The layer's copies are spectators, and whatever the equation names is added to them. Every structure has that same count, which stay whole on the slab but are arranged anew, and its energy is taken against the layer alone, as its own search arranged it, which needn't be the lowest way. What is added can squeeze the spectators into the rest of a small cell, which can cost more than on a wide face at this coverage. Only a metal atom that is added, bare or in a complex, may bond to spectators, and not if one of its ligands is their like. Any other bond to one counts as another species, and so as another step. Whether such a layer would form, or last at a process's temperature, isn't tested here. Each reactant and product is at its lowest found, in a cell of its own with the whole layer. But Si3H8* was sought by landing the free molecule, so a lower form may lie behind a barrier. A path may pass through such a form, and the values still count from the given one.", "the_layer_alone_in_rev-vdW-DF2": {"copies_by_their_bonds": {"Br to 1 Si": 6, "Br to 1 Si and 1 W": 2}, "it_rebuilds_the_face": "It moves atoms of the slab by up to about 0.9 Å."}, "search": "The learned potential PET-MAD began 18 scans and 40 guesses with the bonds half made, tried tops in 112 further arrangements of the spectators, and refined the lowest. DFT tried 3 of its lowest paths, and a lower one may exist. Moves between sites, of the spectators too, are taken to be faster than the step.", "known_errors": ["Against 15 barriers of small molecules on Ru, Rh, Ir and NiAl, derived from measurements (three are those of functionals that match molecular beams, one of them RPBE), the mean absolute error was 0.41 eV (46% of the mean size) in rev-vdW-DF2, 0.50 (55%) in r²SCAN+rVV10, 0.35 (39%) in optB88-vdW and 0.16 (18%) in RPBE. On average rev-vdW-DF2 put the 7 from the gas 0.56 eV (77%) too low, the 5 splittings on the surface 0.29 eV (31%) too low and the 3 recombinations 0.28 eV (22%) too high. In rev-vdW-DF2, 29 differences between them of over 0.2 eV (0.87 on average) were 58% off, and 86% had the right sign. So rev-vdW-DF2 missed our pass mark (0.2 eV and 25%, with differences under 50% off and 85% right in sign). RPBE met it. Trends between faces are barely tested. No measured case had a halogen, a precursor or a large ligand, or was on Mo or a silicide.", "That check is of clean faces. Among spectators only two values were checked, water's binding among O on Ru and CO's barrier to burning among O on Rh (with 0.44 of a layer, against the measured 0.5), and the mean absolute error was 0.18 eV (20% of the mean size) in rev-vdW-DF2, 0.33 (37%) in r²SCAN+rVV10, 0.18 (21%) in optB88-vdW and 0.27 (30%) in RPBE. These are too few for a pass.", "A lower arrangement may exist. A fragment that is no step's reactant has seldom had such a start.", "Of 161 random states and tops on covered faces, a search twice as long from another seed found one lower by over 0.1 eV for 29 (18%), by 1.12 eV at most, and only a higher one for 25. It found one for 1 of the 2 that had none.", "In 14 random cases with no spin in the narrower cells, VASP's r²SCAN+rVV10 gave the saddles' heights over their two ends within 0.008 eV of this program's on average (1.0% of their mean size), and 0.04 eV at worst."], "outcome": "The top is a saddle that was converged on DFT's forces, with a negative curvature along its mode. DFT relaxations from its two sides gave the structures before and after it. Those could stop at 0.05 eV/Å, so either may be a shelf and no true minimum.", "top_above_the_reactants_eV": {"covered": {"rev-vdW-DF2": 1.04, "r²SCAN+rVV10": 1.0, "optB88-vdW": 1.15, "RPBE": 2.02, "range": "1.02 eV, 78% of their mean size (0.15 eV without RPBE)"}, "clean": {"rev-vdW-DF2": 0.31, "r²SCAN+rVV10": 0.32, "optB88-vdW": 0.39, "RPBE": 0.42}}, "top_above_the_free_molecule_eV": {"covered": {"rev-vdW-DF2": 0.6, "r²SCAN+rVV10": 0.56, "optB88-vdW": 0.55, "RPBE": 2.34, "range": "1.79 eV, 177% of their mean size (0.05 eV without RPBE)", "signs": "agree"}, "clean": {"rev-vdW-DF2": -0.23, "r²SCAN+rVV10": -0.2, "optB88-vdW": -0.24, "RPBE": 0.7}}, "top_above_the_products_eV": {"covered": {"rev-vdW-DF2": 1.28, "r²SCAN+rVV10": 1.37, "optB88-vdW": 1.35, "RPBE": 1.36, "range": "0.09 eV, 7% of their mean size (0.09 eV without RPBE)"}, "clean": {"rev-vdW-DF2": 1.63, "r²SCAN+rVV10": 1.81, "optB88-vdW": 1.69, "RPBE": 1.73}}, "reaction_energy_eV": {"covered": {"rev-vdW-DF2": -0.24, "r²SCAN+rVV10": -0.37, "optB88-vdW": -0.2, "RPBE": 0.66, "range": "1.03 eV, 280% of their mean size (0.17 eV without RPBE)", "signs": "differ, but only by RPBE's"}, "clean": {"rev-vdW-DF2": -1.32, "r²SCAN+rVV10": -1.5, "optB88-vdW": -1.3, "RPBE": -1.31}}, "rise_of_the_top_from_the_clean_face_eV": {"rev-vdW-DF2": 0.83, "r²SCAN+rVV10": 0.76, "optB88-vdW": 0.79, "RPBE": 1.64, "range": "0.88 eV, 88% of their mean size (0.07 eV without RPBE)", "signs": "agree"}, "rates": {"about": "By transition-state theory, at kT/h over the highest in free energy of the top and the two sides, with no tunnelling, diffusion or count of equivalent paths. Where two fragments meet, a constant is per site, and is to be multiplied by both coverages. The adsorbate's atoms vibrate harmonically on a rigid slab, with imaginary modes and those under 50 cm⁻¹ raised to that, which understates the entropy of what is loosely bound. They leave out the layer's own vibrations and the entropy of its arrangements.", "°C": [200, 300, 400], "forward": {"rev-vdW-DF2_zero_point_change_to_the_top_eV": -0.06, "rev-vdW-DF2_prefactor_over_the_top_at_300_°C_per_s": "1.6e+11", "log10_rate_constant_per_s": {"rev-vdW-DF2": [0.8, 2.6, 3.9], "r²SCAN+rVV10": [1.2, 2.9, 4.1], "optB88-vdW": [-0.4, 1.6, 3.0], "RPBE": [-9.7, -6.0, -3.5], "range": [10.9, 8.9, 7.6], "range_without_RPBE": [1.6, 1.3, 1.1]}}, "backward": {"rev-vdW-DF2_zero_point_change_to_the_top_eV": -0.05, "rev-vdW-DF2_prefactor_over_the_top_at_300_°C_per_s": "7.7e+12", "log10_rate_constant_per_s": {"rev-vdW-DF2": [-0.2, 2.1, 3.7], "r²SCAN+rVV10": [-1.2, 1.3, 3.0], "optB88-vdW": [-1.0, 1.4, 3.2], "RPBE": [-1.1, 1.4, 3.1], "range": [1.0, 0.8, 0.7], "range_without_RPBE": [1.0, 0.8, 0.7]}}, "from_the_gas": {"about": "Of an ideal gas that is trapped at every collision, and then either leaves or takes this step, on 15 sites a nm². It assumes a free way to where the path begins, which may be a ready hole in the layer, so the real chance may be orders of magnitude lower.", "collisions_per_site_and_s_at_10_Pa": [8400.0, 7600.0, 7000.0], "log10_chance_per_collision_if_the_way_in_is_free": {"rev-vdW-DF2": [-11.7, -10.5, -9.6], "r²SCAN+rVV10": [-11.2, -10.1, -9.3], "optB88-vdW": [-11.1, -10.0, -9.2], "RPBE": [-30.2, -25.7, -22.6], "range": [19.1, 15.7, 13.4], "range_without_RPBE": [0.6, 0.5, 0.4]}}}, "in_rev-vdW-DF2": {"apart": {"Si3H8*": "it lies clear of the slab", "H*": "H to 1 W", "SiH3SiHSiH3*": "Si to 1 Si"}, "along_the_path": {"before": {"eV_against_the_top_on_the_structures_mesh": -0.43, "parting_Si5–H6_Å": 1.56, "bonded": "no bond to the slab"}, "top": {"eV_against_the_top_on_the_structures_mesh": 0.0, "parting_Si5–H6_Å": 1.74, "bonded": "Si to 1 Si; H to 1 Si"}, "after": {"eV_against_the_top_on_the_structures_mesh": -0.55, "parting_Si5–H6_Å": 2.8, "bonded": "Si to 1 Si; H to 1 Si"}}, "at_the_top": {"bonds_to_the_slab_Å": {"Si5–Si(s)": [2.58], "H6–Si(s)": [1.79]}, "own_bonds_Å": {"Si1–H2": 1.49, "Si1–H3": 1.49, "Si1–H4": 1.5, "Si1–Si5": 2.37, "Si5–H6": 1.74, "Si5–H7": 1.5, "Si5–Si8": 2.36, "Si8–H9": 1.49, "Si8–H10": 1.49, "Si8–H11": 1.5}, "bader_charge_e": -0.11, "bader_charges_e": {"Si1": 2.04, "Si5": 0.84, "Si8": 2.02}, "work_function_eV": {"the_layer_alone": 5.37, "with_it": 4.89}, "wavenumbers_cm-1": "360i 48 67 93 100 116 146 218 267 274 396 397 445 468 487 529 645 658 796 830 885 893 908 913 918 1073 2107 2129 2134 2159 2163 2179 2185", "to_the_nearest_spectators_Å": ["H7–Br(l) 3.52", "Si1–Br(l) 3.52", "Si8–Br(l) 3.57"], "structure_Å": "Si1 0.00 0.00 3.12; H2 -1.42 -0.11 3.56; H3 0.13 1.03 2.05; H4 0.85 0.34 4.30; Si5 0.78 -2.09 2.34; H6 0.64 -3.21 1.01; H7 2.24 -1.94 2.03; Si8 0.50 -3.52 4.20; H9 0.75 -4.96 3.95; H10 -0.87 -3.32 4.77; H11 1.51 -3.00 5.17; Si(s) -0.14 -2.03 -0.07; Br(l) 5.75 -2.20 2.21; Br(l) 3.23 1.05 2.19; Br(l) -1.92 -5.47 2.43"}}, "notes": ["In RPBE the reactant lies above the free molecule at this structure, so barriers and rates from that state mean little there."], "notes_on_the_results": {"doubts": ["Si3H8*, with the layer, moves an atom of the slab by about 0.97 Å, so it doesn't simply lie on the face as that was cut.", "H*, with the layer, moves an atom of the slab by about 1.59 Å, so it doesn't simply lie on the face as that was cut.", "SiH3SiHSiH3*, with the layer, moves an atom of the slab by about 1.53 Å, so it doesn't simply lie on the face as that was cut.", "The top, with the layer, moves an atom of the slab by about 1.16 Å, so it doesn't simply lie on the face as that was cut."]}, "run_times": ["a search for a fragment's layers with the learned potential PET-MAD (100 atoms): 1,198 s on 16 vCPUs (AMD EPYC).", "anneals by molecular dynamics, and relaxations with a learned potential, and not DFT (92 atoms): 98 s on one shared H100.", "relaxations with a learned potential, and not DFT (92 atoms): 2 s on one shared H100.", "rev-vdW-DF2 relaxation of a slab in our DFT code, 5 runs (92 atoms): 66 to 281 s each on 16 vCPUs (AMD EPYC, Intel Xeon).", "rev-vdW-DF2 single point on a slab in our DFT code, with a search for lower electronic states, 4 runs (92 to 103 atoms): 29 to 443 s each on 16 vCPUs (AMD EPYC, Intel Xeon).", "a search for a fragment's poses with the learned potential PET-MAD (95 atoms): 637 s on 16 vCPUs (AMD EPYC).", "a search for a step's saddles with the learned potential PET-MAD, 2 runs (95 to 103 atoms): 1,570 to 2,940 s each on 16 vCPUs (AMD EPYC, Intel Xeon).", "a search for a fragment's poses among spectators with the learned potential PET-MAD (103 atoms): 556 s on 16 vCPUs (AMD EPYC).", "rev-vdW-DF2 search for a saddle and its ends in our DFT code, with the learned potential PET-MAD choosing the steps (103 atoms): 934 s on 16 vCPUs (Intel Xeon).", "r²SCAN+rVV10 single point on a slab in our DFT code, with a search for lower electronic states, 2 runs (92 to 103 atoms): 124 to 214 s each on 16 vCPUs (AMD EPYC, Intel Xeon).", "optB88-vdW single point on a slab in our DFT code, with a search for lower electronic states, 2 runs (92 to 103 atoms): 60 to 75 s each on 16 vCPUs (Intel Xeon).", "RPBE single point on a slab in our DFT code, with a search for lower electronic states, 2 runs (92 to 103 atoms): 35 to 48 s each on 16 vCPUs (AMD EPYC, Intel Xeon).", "rev-vdW-DF2 force constants of an adsorbate by finite differences in our DFT code, 2 runs (103 atoms): 314 to 495 s each on 16 vCPUs (AMD EPYC)."]}